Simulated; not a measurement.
{"formula": "SrTaO3", "space_group": "Imma", "property": "plasma frequency and Fermi velocity", "method": {"name": "r²SCAN", "program": "The DFT code and BoltzTraP2 26.3.1", "known_error": "In our tests on 28 metals, its plasma frequencies missed the measured ones by 13% in the median and were mostly too high, most of all in the magnets Fe and FeSn, at 1.7 and 2.6 times the measured."}, "notes": ["BoltzTraP2 interpolated the bands from 621 irreducible k-points. The sums over the Fermi surface are at 300 K, without spin–orbit coupling. The plasma frequency is Drude's, unscreened. All electrons are taken to have one mean free path λ, which isn't calculated. Correlations that make electrons heavier are left out."], "values": {"plasma_frequency_eV": 5.01, "rms_fermi_velocity_1e5_m_per_s": 7.47, "resistivity_times_mean_free_path_1e-16_ohm_m2": 14.6, "lowest_plasma_frequency_eV": 4.99, "highest_plasma_frequency_eV": 5.04, "resistivity_times_mean_free_path_along_best_axis_1e-16_ohm_m2": 14.5, "resistivity_times_mean_free_path_along_worst_axis_1e-16_ohm_m2": 14.7}, "structure": {"cell": {"a": 5.693, "b": 8.045, "c": 5.708}, "sites": [["Sr", "4e", 0, 0.25, 0.4993], ["Ta", "4a", 0, 0, 0], ["O", "4e", 0, 0.25, 0.9712], ["O", "8g", 0.25, 0.0147, 0.25]], "relaxed_in": "r²SCAN", "starting_structure": "a calculated one from the Open Quantum Materials Database"}, "ground_state": {"method": "r²SCAN", "program": "dft", "energy_above_hull_meV_per_atom": 73, "magnetic_order": "none"}, "notes_on_the_results": {"notes": ["The plasma frequency is 5.04 eV along a, 5.02 along c and 4.99 along b, with a root mean square of 5.01. On their own k-mesh, these sums have 0.23 states per eV and atom at the Fermi level.", "The resistivity times λ is 14.5 × 10⁻¹⁶ Ω m² along a, 14.6 along c and 14.7 along b, with a harmonic mean of 14.6."]}, "run_times": {"this_property": ["r²SCAN single point with band energies (10 atoms, 7×7×7 k-mesh, bands at 95 k-points): 16 s on 4 vCPUs (AMD EPYC).", "r²SCAN single point with band energies, 4 runs (10 atoms, 7×7×7 k-mesh): from 9 s (bands at 244 k-points) to 11 s (bands at 320 k-points) on 16 vCPUs (AMD EPYC), summing to 39 s.", "BoltzTraP2, band interpolation and Boltzmann transport, 3 runs (10 atoms, 3 bands): from 5 s (95 irreducible k-points) to 5 s (621 irreducible k-points) on 4 vCPUs (AMD EPYC), summing to 15 s.", "Together these used 12 vCPU-minutes."]}}